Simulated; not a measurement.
{"formula": "Y2PtN2", "space_group": "I4/mmm", "property": "shifts of the vibrations at Γ with pressure", "method": {"name": "harmonic modes at Γ, from force constants by perturbation theory in r²SCAN, in cells with 2% less and more volume, with the shape and atoms relaxed", "program": "Our DFT code, with our own scripts for the modes and their slopes", "known_error": "In our only test on a metal, Sb, the slope was nearly twice the measured one, while in 14 insulators without moments, half of 62 measured slopes, all under 10 cm⁻¹ per GPa, were met within 0.4."}, "notes": ["A Grüneisen parameter is −d ln ν/d ln V, and a slope is that times the frequency over the bulk modulus, both at zero pressure and 0 K.", "In our tests, two codes' Grüneisen parameters differed by up to 0.15 for lines above 170 cm⁻¹, and mostly by up to 0.4 for those from 90 to 150, and none under 90 was compared. For a line near 90 cm⁻¹ that pressure softens fast, they were −5.9 and −4.4.", "In our tests on 20 non-magnetic metals in r²SCAN, 1.5 times the k-points along each axis changed the highest line's Grüneisen parameter by 3% or less in 18, and by 10 and 14% in the other two.", "The k-points can move a metal's low modes far: in our tests a denser mesh raised one by half in one metal, and made a large imaginary one real in another.", "The values leave out spin–orbit coupling."], "caution": "Some of these results are doubtful; see the notes after them.", "values": {"highest_mode_slope_cm-1_per_GPa": 4.0, "highest_mode_gruneisen_parameter": 1.01, "least_gruneisen_parameter_of_modes_from_50_cm-1": 1.01, "modes": [{"frequency_cm-1": 109, "symmetry": "Eu", "allowed_in": "infrared", "gruneisen_parameter": 2.1, "slope_cm-1_per_GPa": 1.4, "kinetic_energy_and_motion": "Pt 51%, Y 47%"}, {"frequency_cm-1": 154, "symmetry": "Eg", "allowed_in": "Raman", "gruneisen_parameter": 1.2, "slope_cm-1_per_GPa": 1.1, "kinetic_energy_and_motion": "Y 98%"}, {"frequency_cm-1": 162, "symmetry": "A2u", "allowed_in": "infrared", "gruneisen_parameter": 1.9, "slope_cm-1_per_GPa": 1.9, "kinetic_energy_and_motion": "Y 55%, Pt 44%"}, {"frequency_cm-1": 244, "symmetry": "A1g", "allowed_in": "Raman", "gruneisen_parameter": 1.08, "slope_cm-1_per_GPa": 1.6, "kinetic_energy_and_motion": "Y 100%"}, {"frequency_cm-1": 304, "symmetry": "Eg", "allowed_in": "Raman", "gruneisen_parameter": 2.37, "slope_cm-1_per_GPa": 4.4, "kinetic_energy_and_motion": "N 98%"}, {"frequency_cm-1": 329, "symmetry": "Eu", "allowed_in": "infrared", "gruneisen_parameter": 2.27, "slope_cm-1_per_GPa": 4.6, "kinetic_energy_and_motion": "N 90%"}, {"frequency_cm-1": 489, "symmetry": "A2u", "allowed_in": "infrared", "gruneisen_parameter": 1.51, "slope_cm-1_per_GPa": 4.5, "kinetic_energy_and_motion": "N 91%; stretches Pt–N"}, {"frequency_cm-1": 638, "symmetry": "A1g", "allowed_in": "Raman", "gruneisen_parameter": 1.01, "slope_cm-1_per_GPa": 4.0, "kinetic_energy_and_motion": "N 100%; stretches Pt–N"}], "bulk_modulus_GPa": 162, "percent_change_of_axes_for_1_percent_of_volume": {"a": 0.37, "c": 0.25}}, "structure": {"cell": {"a": 3.44, "c": 12.69}, "sites": [["Y", "4e", 0, 0, 0.3458], ["Pt", "2a", 0, 0, 0], ["N", "4e", 0, 0, 0.1651]], "relaxed_in": "r²SCAN", "starting_structure": "a calculated one from the Alexandria database"}, "ground_state": {"method": "r²SCAN", "program": "our DFT code", "energy_above_hull_meV_per_atom": 0, "magnetic_order": "none"}, "repeats": [{"of": "the vibrations' shifts with pressure", "report": ["The three cells' force constants were calculated again, by displacements in VASP with r²SCAN, which gives a Grüneisen parameter of 1.02 at 642 cm⁻¹. The strained cells and the bulk modulus are the first calculation's, and weren't repeated. The k-mesh is finer than the first calculation's, so a difference may come from the mesh as well as from the program."]}], "notes_on_the_results": {"notes": ["If it's really a metal, free electrons largely hide the infrared lines.", "A separate calculation of its harmonic spectrum, by frozen waves, found no imaginary mode at its own wavevectors.", "The remaining notes are on the crystal's structure and ground state.", "The ground state's bands, in r²SCAN, touch or overlap only slightly, and that functional can close a real gap.", "Spin–orbit coupling takes the ground state's density of states at the Fermi level from 0.05 to 0.07 per eV per atom."]}, "run_times": {"this_property": ["Our DFT code, r²SCAN relaxation in a fixed cell, 5 runs (5 atoms, 1,125 k-points): from 15 s (2 steps) to 28 s (3 steps) on 4 vCPUs (Intel Xeon), summing to 1.8 min.", "Our DFT code, r²SCAN DFPT Γ-point phonons with their ground state, 3 runs (5 atoms, 1,125 k-points): 91 s to 6.5 min each on 16 vCPUs (Intel Xeon), summing to 10 min.", "Together these used 2.8 vCPU-hours."]}}